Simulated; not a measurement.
{"formula": "Ba2MnS3", "space_group": "Pnma", "property": "surface energy and band edges", "of": {"face": "(1 0 1)", "termination": "Mn, with 2 S at 0.68 Å beneath it as cut"}, "method": {"name": "r²SCAN+rVV10 on a slab, with HSE06 for the band edges that are marked so", "program": "dft", "known_error": "Magnets with a gap are untested, and on ten faces of other crystals ionisation energies were on average 0.8 eV too low in r²SCAN and 0.4 eV off in HSE06, and up to 1.7 and 1.1 too low."}, "notes": ["Those differ slightly, which adds to the error of any difference between the runs, and can by itself fail a check.", "The slab was started in the crystal's magnetic order, and no other was tried at the face.", "The band edges are the crystal's own, and leave out the face's states in the gap.", "The moments are sizes, for each element's outermost atoms, however deep those lie. Each is within a sphere whose radius is about 0.4 of its atom's shortest bond, so a change in that bond at the face changes the value by that alone.", "The cut parts a slightly buckled plane of atoms, and a face that ends in the whole plane can have very different values.", "The cut breaks 12.1 Ba–S (3.16 to 3.33 Å) and 2.4 Mn–S (2.39 Å) bonds per nm², for the two new faces together.", "The slab's atoms weren't shaken in DFT, so any distortion that orders the orbitals at the face may have been missed. In our tests with a U on six faces whose ions have a choice of orbitals, shaking lowered two surface energies, by 12 and 23%.", "The slab is bare and stoichiometric. A learned potential (PET-OMat) chose its cut and starting positions, from which r²SCAN+rVV10 relaxed it, with its middle held. A reconstruction may have been missed.", "The remaining notes are on the crystal's structure and ground state.", "Without a U, the gap in r²SCAN+rVV10 of a compound with moments on an open d shell can be several times too narrow.", "r²SCAN+rVV10 can choose the wrong magnetic order, or give one to a crystal that really has none."], "structure": {"cell": {"a": 8.795, "b": 4.295, "c": 17.057}, "sites": [["Ba", "4c", 0.0814, 0.25, 0.2131], ["Ba", "4c", 0.2417, 0.25, 0.9557], ["Mn", "4c", 0.1267, 0.25, 0.6326], ["S", "4c", -0.0053, 0.25, 0.3989], ["S", "4c", 0.1808, 0.25, 0.7709], ["S", "4c", 0.372, 0.25, 0.5723]], "relaxed_in": "r²SCAN+rVV10", "starting_structure": "a measured one from the Crystallography Open Database", "slab": {"atoms": 144, "thickness_A": 23.5, "surface_cell": {"a": 8.59, "b": 19.19, "gamma": 90.0}}}, "values": {"surface_energy_J_per_m2": 0.76, "ionisation_energy_eV": 4.88, "electron_affinity_eV": 2.91, "ionisation_energy_hse06_eV": 5.36, "electron_affinity_hse06_eV": 2.58, "gap_at_face_eV": 1.66, "filled_surface_states_above_valence_top_eV": 0.31, "tensile_surface_stress_averaged_over_directions_N_per_m": 0.6, "outer_atoms_move_out_from_slab_middle_A": {"Mn": -0.35}, "moment_within_spheres_of_topmost_atoms_μB": {"Mn": 4.09}, "their_moment_within_spheres_in_the_crystal_μB": {"Mn": 4.09}}, "ground_state": {"method": "r²SCAN+rVV10", "program": "dft", "energy_above_hull_meV_per_atom": 0, "magnetic_order": "antiferromagnetic"}, "notes_on_the_results": {"notes": ["Another cut of this face gives 0.7 J/m²."]}, "run_times": {"this_property": ["The learned potential PET-OMat, first guess at the structure, which DFT may not use (48 atoms): 7 s on 4 vCPUs (AMD EPYC).", "The learned potential PET-OMat, screening and relaxations of candidate slabs, 4 runs: from 1.7 min (at most 96 atoms, 1 face) to 8.3 min (at most 200 atoms, 8 faces) on 16 vCPUs (AMD EPYC), summing to 18 min.", "r²SCAN+rVV10 single point, 16 runs (spin-polarised): from 25 s (48 atoms, 18 k-points) to 10 min (144 atoms, 6 k-points, cell with vacuum) on 16 vCPUs (AMD EPYC), summing to 40 min.", "r²SCAN+rVV10 relaxation in a fixed cell, 8 runs (spin-polarised, cell with vacuum): from 42 s (48 atoms, 4 k-points, 4 steps) to 5.0 min (144 atoms, 2 k-points, 5 steps) on 16 vCPUs (AMD EPYC), summing to 20 min.", "r²SCAN+rVV10 single point with band energies, 5 runs (spin-polarised): from 24 s (48 atoms, 8 k-points, bands at 1 k-point) to 24 min (144 atoms, 6 k-points, bands at 14 k-points, cell with vacuum) on 16 vCPUs (AMD EPYC), summing to 55 min.", "HSE06 single point (48 atoms, 4 k-points, spin-polarised): 33 s on 32 vCPUs (AMD EPYC).", "HSE06 single point, 4 runs (spin-polarised, cell with vacuum): from 33 min (48 atoms, 4 k-points) to 2.7 h (96 atoms, 2 k-points) on 32 vCPUs, summing to 7.9 h.", "Together these used 287 vCPU-hours.", "These runs were for 4 cuts of its faces together."]}}